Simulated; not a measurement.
{"formula": "Ba3Hf2Se7", "space_group": "I4/mmm", "property": "dielectric response", "method": {"name": "r²SCAN perturbation theory for the field, and r²SCAN+rVV10 finite displacements for the vibrations, at 0 K", "program": "dft", "known_error": "In our tests against measurements, in r²SCAN, electronic permittivities over 5, in transition metals' compounds, were typically 16% too high (12 crystals), and static ones over 40 were from 6 to 130% too high, the largest worst (8, mostly measured at room temperature)."}, "notes": ["In our tests on crystals that have gaps under 1.5 eV and no Pb or Bi, the electronic permittivity was up to 40% off.", "The indices and the reflectance, at normal incidence, hold well below the gap and above the vibrations, and the polarisability is by Clausius and Mossotti's relation. A single permittivity is a mean over directions, and the single index and the reflectance follow from the mean electronic permittivity. The principal indices are listed lowest first, and the birefringence is their spread.", "Tensors have x along a and y in the plane of a and b, and a Born tensor is that of the atom at its site's listed position, with a row for each direction of the field. An element's sites are numbered in the structure's order.", "The listed frequencies are harmonic, at Γ and transverse, with each degenerate set given once. Stability away from Γ wasn't calculated.", "The values leave out spin–orbit coupling."], "caution": "Some of these results are doubtful; see the notes after them.", "values": {"static_permittivity": 47.0, "electronic_permittivity": 7.9, "ionic_permittivity": 39.1, "refractive_index": 2.81, "principal_refractive_indices": [2.704, 2.862, 2.862], "birefringence": 0.158, "reflectance_below_the_gap": 0.226, "electronic_polarisability_Å3_per_formula_unit": 59.1, "static_permittivity_tensor": [[59.0, 0, 0], [0, 59.0, 0], [0, 0, 23.2]], "electronic_permittivity_tensor": [[8.19, 0, 0], [0, 8.19, 0], [0, 0, 7.31]], "born_charges_e": [{"site": "Ba1", "mean": 2.86, "tensor": [[3.06, 0, 0], [0, 3.06, 0], [0, 0, 2.45]]}, {"site": "Ba2", "mean": 2.81, "tensor": [[2.57, 0, 0], [0, 2.57, 0], [0, 0, 3.29]]}, {"site": "Hf", "mean": 7.23, "tensor": [[7.83, 0, 0], [0, 7.83, 0], [0, 0, 6.04]]}, {"site": "Se1", "mean": -3.24, "tensor": [[-2.36, 0, 0], [0, -2.36, 0], [0, 0, -5.0]]}, {"site": "Se2", "mean": -3.03, "tensor": [[-2.21, 0, 0], [0, -2.21, 0], [0, 0, -4.66]]}, {"site": "Se3", "mean": -3.41, "tensor": [[-6.19, 0, 0], [0, -2.35, 0], [0, 0, -1.7]]}], "infrared_active_frequencies_cm-1": [34, 40, 57, 65, 74, 79, 91, 101, 186, 229, 232], "permittivity_that_each_adds": [6.0, 2.52, 16.5, 0.0, 6.89, 0.08, 4.1, 0.0, 1.17, 1.83, 0.02], "other_optical_frequencies_cm-1": [28, 50, 70, 76, 77, 80, 85, 87, 136, 217, 230], "highest_polar_longitudinal_frequency_cm-1": 276}, "structure": {"cell": {"a": 5.172, "c": 26.568}, "sites": [["Ba", "2a", 0, 0, 0], ["Ba", "4e", 0, 0, 0.1804], ["Hf", "4e", 0, 0, 0.3991], ["Se", "2b", 0, 0, 0.5], ["Se", "4e", 0, 0, 0.3008], ["Se", "8g", 0, 0.5, 0.0958]], "relaxed_in": "r²SCAN+rVV10", "starting_structure": "a calculated one from the Alexandria database"}, "ground_state": {"method": "r²SCAN+rVV10", "program": "dft", "energy_above_hull_meV_per_atom": 50, "magnetic_order": "none"}, "notes_on_the_results": {"notes": ["The least direct gap is only 0.97 eV in r²SCAN+rVV10, whose gaps are usually too narrow, so the electronic permittivity and the figures that grow with it may be too large. In our tests r²SCAN's ε∞ was 7% above measurement in GaAs, but 29% in Cu₂O, whose band edge has d states.", "Of the 39.1 that the ions add to the mean permittivity, 16.5 comes from the vibration at 57 cm⁻¹ (kinetic energy 56% Hf and 38% Se), 6.89 from that at 74 cm⁻¹ (62% Se and 38% Ba) and 6.00 from that at 34 cm⁻¹ (86% Ba). The polar vibrations' mean frequency, weighted by what each adds and taken over inverse squares, is 53 cm⁻¹.", "The lowest optical vibration's kinetic energy is 37% Ba, 32% Hf and 31% Se, and the highest one's 95% Se.", "The structure's symmetry forbids piezoelectricity.", "The remaining notes are on the crystal's structure and ground state.", "At its size, the gap in r²SCAN+rVV10 is typically 20 to 40% too narrow, by our tests, and can be under half the real one."]}, "run_times": {"this_property": ["r²SCAN+rVV10 finite-difference Γ-point phonons with their ground state, 2 runs (12 atoms): 99 s (72 k-points) and 5.5 min (256 k-points) on 16 vCPUs (Intel Xeon).", "r²SCAN DFPT permittivity and Born charges with their ground state (12 atoms, 72 k-points, 243-point k-mesh for the density and further k-points of its own for the field's response): 2.7 min on 16 vCPUs (AMD EPYC).", "Together these used 2.6 vCPU-hours."]}}